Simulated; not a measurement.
{"formula": "V12MnGa3", "space_group": "Pmmm", "property": "orbital make-up of the electronic states", "method": {"name": "r²SCAN, with Löwdin's projections of the states", "program": "our DFT code", "known_error": "In our tests on 61 crystals, our DFT code and VASP agreed within 0.05 eV on a centre and 1 point on a share nine times in ten, but another choice of orbitals often changes a share by 10 to 60% of itself, and typically moves a centre by 0.1 eV, or by 0.3 for an early metal's d and 0.7 for a metal's p."}, "notes": ["Our DFT code projects the states on free atoms' orbitals, made orthogonal by Löwdin's method, and our own script averages over energy, so counts and shares are approximate.", "A shell's centre is the mean energy of the middle 80% of its filled states, over all its element's atoms, and its marks are the means around their 10% and 90% points. Its count includes its share of the bonds, so a formally empty shell has one too.", "Energies are from the Fermi level, and states are counted down to −12 eV, or −17 for V 3d, Ga 4s and Ga 4p. A shell may have gaps between its marks, so its centre is a mean and needn't be a level. Weight in a distant band can pull a mark far out, and the centre too.", "Densities of states are of both spins, and are converged to about 5%, except beside narrow peaks and in dips. Those at the Fermi level are averaged over about 0.1 eV, so beside a steep edge they take in its tail.", "The rest of the states lies in shells that aren't named, such as most elements' outer s, or in no orbital, as between the atoms. Most metals' empty p shells aren't projected on, so their neighbours' counts and shares take in part of that weight.", "The remaining notes are on the crystal's structure and ground state.", "r²SCAN can give a metal moments that are too large, or that the real one lacks, and can choose the wrong order."], "structure": {"cell": {"a": 4.726, "b": 4.755, "c": 9.474}, "sites": [["V", "2i", 0.2565, 0, 0], ["V", "2j", 0.251, 0, 0.5], ["V", "2r", 0, 0.5, 0.1195], ["V", "2r", 0, 0.5, 0.3728], ["V", "4v", 0.5, 0.2569, 0.2457], ["Mn", "1f", 0.5, 0.5, 0], ["Ga", "1h", 0.5, 0.5, 0.5], ["Ga", "2q", 0, 0, 0.2498]], "relaxed_in": "r²SCAN", "starting_structure": "a calculated one from the Alexandria database"}, "values": {"filled_shells": {"V 3d": {"electrons_per_atom": 4.0, "centre_eV": -1.56, "lower_mark_eV": -3.4, "upper_mark_eV": -0.3}, "Mn 3d": {"electrons_per_atom": 5.8, "centre_eV": -2.39, "lower_mark_eV": -3.5, "upper_mark_eV": -0.8}, "Ga 4s": {"electrons_per_atom": 1.2, "centre_eV": -7.34, "lower_mark_eV": -8.4, "upper_mark_eV": -4.2}, "Ga 4p": {"electrons_per_atom": 2.7, "centre_eV": -2.92, "lower_mark_eV": -4.8, "upper_mark_eV": -1.1}}, "states_at_the_fermi_level_per_eV_per_atom": 0.88, "mean_states_per_eV_per_atom_in_ranges_from_the_fermi_level": {"−1.5 to 0 eV": 1.21, "−0.3 to 0 eV": 1.01, "0 to 0.3 eV": 0.91, "0 to 1.5 eV": 0.85}, "shares_at_the_fermi_level_percent": {"V 3d": 86, "Ga 4p": 4, "Mn 3d": 3, "the rest": 7}, "states_at_the_fermi_level_per_eV_per_atom_of_its_element": {"V 3d": 1.01, "Mn 3d": 0.36, "Ga 4s": 0.016, "Ga 4p": 0.17}}, "ground_state": {"method": "r²SCAN", "program": "our DFT code", "energy_above_hull_meV_per_atom": 32, "magnetic_order": "ferrimagnetic"}, "notes_on_the_results": {"notes": ["Within 1.5 eV of the Fermi level the density of states, per eV and atom and averaged over about 0.1 eV, is highest (1.41) at −1.25 eV. It stays above half of that from −2.48 to +0.93 eV, which reaches beyond those 1.5 eV. Within 1.5 eV of the Fermi level it is lowest (0.70) at +0.95 eV."]}, "run_times": {"this_property": ["Our DFT code, r²SCAN single point with density of states (16 atoms, 256 k-points, 1,372-point k-mesh for the density of states, spin-polarised): 1.8 min on 16 vCPUs (AMD EPYC)."]}}